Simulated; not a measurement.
{"formula": "La2Pd2Ga", "space_group": "C2/m", "property": "plasma frequency and Fermi velocity", "method": {"name": "r²SCAN", "program": "The DFT code and BoltzTraP2 26.3.1", "known_error": "In our tests on 28 metals, its plasma frequencies missed the measured ones by 13% in the median and were mostly too high, most of all in the magnets Fe and FeSn, at 1.7 and 2.6 times the measured."}, "notes": ["BoltzTraP2 interpolated the bands from 1876 irreducible k-points. The sums over the Fermi surface are at 300 K, without spin–orbit coupling. The plasma frequency is Drude's, unscreened. All electrons are taken to have one mean free path λ, which isn't calculated. Correlations that make electrons heavier are left out."], "structure": {"cell": {"a": 11.423, "b": 4.374, "c": 10.856, "beta": 119.27}, "sites": [["La", "4i", 0.0073, 0, 0.3353], ["La", "4i", 0.1856, 0, 0.1143], ["Pd", "4i", 0.3542, 0, 0.4357], ["Pd", "4i", 0.4784, 0, 0.12], ["Ga", "4i", 0.2769, 0, 0.6405]], "relaxed_in": "r²SCAN", "starting_structure": "a calculated one from the Alexandria database"}, "values": {"plasma_frequency_eV": 2.84, "rms_fermi_velocity_1e5_m_per_s": 3.0, "resistivity_times_mean_free_path_1e-16_ohm_m2": 20.2, "lowest_plasma_frequency_eV": 2.17, "highest_plasma_frequency_eV": 3.44, "resistivity_times_mean_free_path_along_best_axis_1e-16_ohm_m2": 14.1, "resistivity_times_mean_free_path_along_worst_axis_1e-16_ohm_m2": 31.3}, "ground_state": {"method": "r²SCAN", "program": "dft", "energy_above_hull_meV_per_atom": 52, "magnetic_order": "none"}, "notes_on_the_results": {"notes": ["The plasma frequency is 3.44 eV along b, 2.75 at 19° from the normal to the ab plane and 2.17 at 19° from a, with a root mean square of 2.84. On their own k-mesh, these sums have 0.81 states per eV and atom at the Fermi level.", "The resistivity times λ is 14.1 × 10⁻¹⁶ Ω m² along b, 21.8 at 15° from the normal to the ab plane and 31.3 at 15° from a, with a harmonic mean of 20.2.", "The remaining notes are on the crystal's structure and ground state.", "Another structure of this formula, one from Alexandria in space group Immm, lies 27 meV per atom below the crystal."]}, "run_times": {"this_property": ["r²SCAN single point with band energies, 8 runs (10 atoms, 225 k-points): from 30 s (bands at 320 k-points) to 78 s (bands at 663 k-points) on 16 vCPUs (Intel Xeon), summing to 5.8 min.", "BoltzTraP2, band interpolation and Boltzmann transport, 4 runs (10 atoms, 8 bands): from 2 s (112 irreducible k-points) to 14 s (1,876 irreducible k-points) on 4 vCPUs (Intel Xeon), summing to 23 s.", "Together these used 95 vCPU-minutes."]}}